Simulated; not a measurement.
{"formula": "NaBa3NpO6", "space_group": "R-3c", "property": "refractive index and optical absorption", "method": {"name": "r²SCAN by independent particles, moved to HSE06's gap, without excitons, local fields, phonons or spin–orbit coupling", "program": "dft", "known_error": "We have no test on magnets, and in our tests on 54 other crystals with direct gaps over 1.2 eV, it missed the refractive index measured below the gap by 3% on average."}, "notes": ["Spin–orbit coupling, which is left out, splits a partly filled f shell, and may change the gap and this spectrum markedly.", "The onsets share the error of HSE06's gap. We have no test on such magnets, and in our tests on four magnetic dioxides of actinides HSE06 missed the measured gap by 0.3 eV on average.", "Coordinates of k are in the reciprocal axes of the conventional cell.", "The remaining notes are on the crystal's structure and ground state.", "A partly filled 5f shell has several states in r²SCAN, and a calculation can end in one that is up to 0.1 eV per atom above the lowest, with another gap and another ranking of the magnetic orders.", "The ground state's moments on neptunium are the spins alone, without the orbital moments that spin–orbit coupling brings. The real moments on neptunium, and their order, may be quite different, or they may vanish.", "r²SCAN puts the filled 5f levels of neptunium too high and the empty ones too low, so the real gap may be much wider than r²SCAN's, as it was by 1.5 to 2 eV in our tests of three dioxides.", "With spin–orbit coupling a gap in r²SCAN is usually too narrow, so it needn't be nearer the real one than the gap without.", "r²SCAN can choose the wrong magnetic order, or give one to a crystal that really has none."], "caution": "Some of these results are doubtful; see the notes after them.", "structure": {"cell": {"a": 10.573, "c": 12.151}, "sites": [["Na", "6a", 0, 0, 0.25], ["Ba", "18e", 0.347, 0, 0.25], ["Np", "6b", 0, 0, 0], ["O", "36f", 0.0265, 0.1784, 0.3981]], "relaxed_in": "r²SCAN", "starting_structure": "a guess, made by putting other elements into another crystal's structure, and relaxing or resizing it with learned potentials"}, "values": {"refractive_index_at_long_wavelengths": 1.89, "electronic_permittivity": 3.59, "refractive_index_at_589_nm": 1.93, "birefringence_at_long_wavelengths": 0.007, "birefringence_at_589_nm": 0.008, "abbe_number": 37, "onset_of_direct_absorption_at_1_per_μm_eV": 4.63, "onset_above_band_gap_eV": 1.54, "onset_of_direct_absorption_at_10_per_μm_eV": 5.64, "direct_absorption_at_589_nm_per_μm": 0, "efficiency_of_an_ideal_solar_cell_0.5_μm_thick_by_direct_absorption_percent": 1.1}, "ground_state": {"method": "r²SCAN", "program": "dft", "energy_above_hull_meV_per_atom": 0, "magnetic_order": "ferromagnetic", "kind_of_order_is_decided_in_this_method": false}, "notes_on_the_results": {"notes": ["Every transition is moved up by 1.99 eV, which makes the least direct gap 3.09 eV, as in HSE06. That is also its band gap.", "The transition across r²SCAN's least direct gap, at the zone-boundary point k = (0.5, 0.5, 0), is forbidden or nearly so: its Kane energy 2|p|²/m is under 0.01 eV. No transition at that point up to 3.0 eV higher has a mean Kane energy of 1 eV.", "Direct absorption that is under 1 per μm, but can still matter in a thick piece, begins at the least direct gap of 3.09 eV.", "Some polarisation reaches 1 per μm at 3.20 eV, but from 3.26 to 4.26 eV none does, and only at 5.00 eV do they all. By axis, it is first reached at 4.76 eV across c and 3.21 eV along c. In between, the strongest absorption falls back to 0.07 per μm, at 3.76 eV.", "Up to 10 eV, the mean ε₂, smoothed by 0.1 eV, has peaks of 1.7 at 6.2 eV, 5.0 at 7.9 eV and 5.0 at 9.1 eV.", "Sunlight (AM1.5G) offers 1.4 mA/cm² above the band gap of 3.09 eV, of which a film 500 nm thick on a mirror, with no reflection at its front, absorbs 0.4. With only the radiative loss of a perfect absorber with that gap, a film's efficiency would be 1.1%. That is as uncertain as the absorption near the edge.", "The shift exceeds the gap that it corrects, so the strength of the absorption near the edge is uncertain. Where that absorption is strong, the index is uncertain too, even at long wavelengths. In a magnet one shift for all transitions is crude, and those within an ion's own shell, which colour many such crystals, are missing. Its magnetic order, with its orbitals, has less symmetry than the given structure, and so adds to any difference between polarisations. Domains, or warmth, would average that part out. With Np, spin–orbit coupling could lower the edge by anything from almost nothing to about 1.2 eV, and no value from this spectrum is corrected for that. If p, d or f levels of Np form a band edge, spin–orbit coupling mixes them, which can brighten a weak or forbidden transition, though not one that parity forbids, and can shrink the spread between polarisations. r²SCAN misplaces the f levels of Np, so the transitions from or to them are unreliable.", "The order of its spins splits polarisations that the given structure makes alike, so the spread of the onsets is unsure, and the birefringence may owe something to that order.", "A weaker band lies below the main absorption, and the onset at 1 per μm may be either's.", "The remaining notes are on the crystal's structure and ground state.", "The magnetic order is undecided, since the lowest states are too close to rank with confidence.", "A distortion to a lower symmetry strains the crystal by up to 0.2% and shifts atoms by up to 0.02 Å, which is averaged out in the structure that is given."]}, "run_times": {"this_property": ["HSE06 single point, 2 runs (22 atoms, 16 k-points, spin-polarised): 15 to 19 min each on 16 vCPUs (Intel Xeon).", "PBEsol+U single point, 2 runs (22 atoms, 8 k-points, spin-polarised): 14 to 30 s each on 4 vCPUs (AMD EPYC).", "PBEsol+U search for the lowest filling of the orbitals (22 atoms, 8 k-points, spin-polarised, light settings): 65 s on 4 vCPUs (AMD EPYC).", "r²SCAN single point with independent-particle optics, 2 runs (22 atoms, 108 k-points, spin-polarised): 2.1 min (1 k-point for the optics, 84 empty bands) and 24 min (132 empty bands, k·p interpolation between the k-points) on 16 vCPUs.", "Together these used 16 vCPU-hours."]}}